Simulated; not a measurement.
{"formula": "TaNbPt", "space_group": "Fmm2", "property": "plasma frequency and Fermi velocity", "method": {"name": "r²SCAN", "program": "The DFT code and BoltzTraP2 26.3.1", "known_error": "In our tests on 28 metals, its plasma frequencies missed the measured ones by 13% in the median and were mostly too high, most of all in the magnets Fe and FeSn, at 1.7 and 2.6 times the measured."}, "notes": ["BoltzTraP2 interpolated the bands from 711 irreducible k-points. The sums over the Fermi surface are at 300 K, without spin–orbit coupling. The plasma frequency is Drude's, unscreened. All electrons are taken to have one mean free path λ, which isn't calculated. Correlations that make electrons heavier are left out."], "structure": {"cell": {"a": 3.768, "b": 4.18, "c": 12.859}, "sites": [["Ta", "4a", 0, 0, 0], ["Nb", "4a", 0, 0, 0.3223], ["Pt", "4a", 0, 0, 0.6591]], "relaxed_in": "r²SCAN", "starting_structure": "a calculated one from the Alexandria database"}, "values": {"plasma_frequency_eV": 5.84, "rms_fermi_velocity_1e5_m_per_s": 5.44, "resistivity_times_mean_free_path_1e-16_ohm_m2": 8.23, "lowest_plasma_frequency_eV": 4.98, "highest_plasma_frequency_eV": 7.13, "resistivity_times_mean_free_path_along_best_axis_1e-16_ohm_m2": 5.26, "resistivity_times_mean_free_path_along_worst_axis_1e-16_ohm_m2": 12.7}, "ground_state": {"method": "r²SCAN", "program": "dft", "energy_above_hull_meV_per_atom": 83, "magnetic_order": "none"}, "notes_on_the_results": {"notes": ["The plasma frequency is 7.13 eV along a, 5.18 along b and 4.98 along c, with a root mean square of 5.84. On their own k-mesh, these sums have 0.74 states per eV and atom at the Fermi level.", "The resistivity times λ is 5.26 × 10⁻¹⁶ Ω m² along a, 10.4 along b and 12.7 along c, with a harmonic mean of 8.23."]}, "run_times": {"this_property": ["r²SCAN single point with band energies, 3 runs (3 atoms, 1,125 k-points): from 24 s (bands at 320 k-points) to 32 s (bands at 711 k-points) on 4 vCPUs (Intel Xeon), summing to 82 s.", "BoltzTraP2, band interpolation and Boltzmann transport, 2 runs (3 atoms, 4 bands): 9 s (711 irreducible k-points) and 11 s (244 irreducible k-points) on 4 vCPUs (AMD EPYC).", "Together these used 6.8 vCPU-minutes."]}}